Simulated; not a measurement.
{"formula": "Ba3CeTh2N6", "space_group": "C2/m", "property": "relaxed structure and formation energy", "method": {"name": "r²SCAN", "program": "our DFT code", "known_error": "On compounds other than oxides and halides in our tests, it missed measured formation enthalpies by 0.06 eV per atom and volumes by 1.6% on average. Its competing phases and elements may have used any of our builds. Put on one zero, their energies agreed within 0.13 meV per atom in nine of ten, but about one magnetic run in fifty ended in another state."}, "notes": ["A learned potential took the relaxation's first steps, and DFT finished it. No distortion of lower symmetry was looked for, except any that an order of spins or orbitals brings, so the crystal may be unstable against one.", "The values with spin–orbit coupling rest on a further run, with no atom moved. All the others leave it out. In our tests on ThN and ThTe, the coupling raised the formation energy by 0.01 eV per atom in our DFT code, but by 0.06 and 0.03 in VASP.", "The hull is built from a list of measured and predicted phases of these elements, in the same method. Most of those were relaxed by a learned potential and then loosely by DFT, which in a few left the potential's cell as it was.", "In our tests the cohesive energies of Th to Cm missed by up to 1 eV per atom.", "A label such as Ba1 counts that element's sites, in the structure's order.", "The formation energy is relative to bcc Ba, fcc Ce, fcc Th and N₂ molecules.", "Our list of phases has no other structure of this formula, so none was compared.", "Thorium has no stable isotope, so this crystal is radioactive.", "Its two gaps alone don't show whether spin–orbit coupling has inverted the bands.", "With spin–orbit coupling a gap in r²SCAN is usually too narrow, unless the bands are inverted, so it needn't be nearer the real one than the gap without."], "caution": "Some of these results are doubtful; see the notes after them.", "structure": {"cell": {"a": 6.49, "b": 11.243, "c": 6.774, "beta": 108.59}, "sites": [["Ba", "2a", 0, 0, 0], ["Ba", "4g", 0, 0.3355, 0], ["Ce", "2d", 0, 0.5, 0.5], ["Th", "4h", 0, 0.1669, 0.5], ["N", "4i", 0.2349, 0, 0.6939], ["N", "8j", 0.2293, 0.3351, 0.6942]], "relaxed_in": "r²SCAN", "before_relaxation": {"source": "a calculated one from the Alexandria database", "space_group": "C2/m", "cell": {"a": 6.53, "b": 11.308, "c": 6.8, "beta": 108.65}, "sites": [["Ba", "2a", 0, 0, 0], ["Ba", "4g", 0, 0.3352, 0], ["Ce", "2d", 0, 0.5, 0.5], ["Th", "4h", 0, 0.1668, 0.5], ["N", "4i", 0.2338, 0, 0.6925], ["N", "8j", 0.2291, 0.3349, 0.6922]]}}, "values": {"formation_energy_eV_per_atom": -1.343, "energy_above_hull_meV_per_atom": 33, "cohesive_energy_eV_per_atom": 5.57, "band_gap_eV": 0.37, "gap_is_direct": true, "least_direct_gap_eV": 0.37, "density_g_per_cm3": 7.8, "volume_Å3_per_atom": 19.52, "magnetic_order": "none", "formation_energy_with_spin_orbit_eV_per_atom": -1.346, "band_gap_with_spin_orbit_eV": 0.2, "least_direct_gap_with_spin_orbit_eV": 0.2, "dimensions_of_bonding": 3, "is_polar": false, "nearest_neighbours_Å": {"Ce–N": 2.48, "Th–N": 2.5, "Ba–N": 2.9}, "neighbours": {"Ba1": "6 N (4 at 2.91 and 2 at 2.94 Å) [BaN₆ octahedron, angles 79 to 101°]", "Ba2": "6 N (2 at 2.90, 2 at 2.91 and 2 at 2.96 Å) [BaN₆ octahedron, angles 79 to 101°]", "Ce": "6 N at 2.48 Å and 6 Th at 3.75 Å [CeN₆ octahedron, angles 83 to 97°]", "Th": "6 N (2 at 2.50 and 4 at 2.51 Å), 3 Th (2 at 3.74 and 1 at 3.75 Å) and 3 Ce at 3.75 Å [ThN₆ octahedron, angles 82 to 97°]", "N1": "1 Ce at 2.48 Å, 2 Th at 2.51 Å and 3 Ba (2 at 2.90 and 1 at 2.94 Å)", "N2": "1 Ce at 2.48 Å, 2 Th at 2.50 and 2.51 Å and 3 Ba (2 at 2.91 and 1 at 2.96 Å)"}, "shortest_distances_of_other_pairs_Å": {"Ba–Ba": 3.7, "Ba–Ce": 3.86, "Ba–Th": 3.87}, "lowest_mixture_of_other_formulas": [{"formula": "BaThN2", "space_group": "P6_3/mmc", "share_of_atoms": 0.667, "formation_energy_eV_per_atom": -1.425, "structure_is_from": "the Materials Project"}, {"formula": "BaCeN2", "space_group": "P6_3/mmc", "share_of_atoms": 0.333, "formation_energy_eV_per_atom": -1.277, "structure_is_from": "the Materials Project"}], "energy_above_that_mixture_meV_per_atom": 33}, "notes_on_the_results": {"notes": ["With a gap as narrow as this crystal's, r²SCAN can put the wrong valley lowest, as it does in Ge.", "Through its 6 N, each Ba shares edges with 6 Ba, 2 Ce and 4 Th, and corners with 2 Ce and 4 Th. Through its 6 N, Ce shares edges with 6 Ba and 6 Th, and corners with 6 Ba. Through its 6 N, Th shares edges with 6 Ba, 3 Ce and 3 Th, and corners with 6 Ba.", "No moments survive from a start with parallel spins.", "The band gap is direct, at the zone-boundary point k = (0, 1, 0). Here k is in the reciprocal axes of the conventional cell.", "In r²SCAN, a gap as narrow as this crystal's is often half the real one, or less."]}, "run_times": {"relaxation_and_ground_state": ["The learned potential PET-MAD, first guess at the structure, which DFT may not use (12 atoms): 10 s on 4 vCPUs (AMD EPYC).", "Our DFT code, r²SCAN single point, 4 runs (12 atoms): from 13 s (60 k-points) to 37 s (192 k-points) on 4 vCPUs (Intel Xeon), summing to 1.7 min.", "Our DFT code, r²SCAN relaxation (12 atoms, 100 k-points, 5 steps): 8 s on 16 vCPUs (Intel Xeon).", "Our DFT code, r²SCAN single point with band energies, 2 runs (12 atoms, 96 k-points): 9 s (bands at 53 k-points) and 14 s (bands at 196 k-points) on 16 vCPUs (Intel Xeon).", "Our DFT code, r²SCAN single point with band energies (12 atoms, 96 k-points, bands at 34 k-points): 28 s on 4 vCPUs (Intel Xeon).", "Our DFT code, r²SCAN+SOC single point with band energies, 2 runs (12 atoms, 60 k-points): 14 s (bands at 10 k-points) and 25 s (with a search for the band edges over many further k-points) on 16 vCPUs (Intel Xeon).", "Together these used 28 vCPU-minutes."]}}